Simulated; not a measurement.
{"title": "Selective deposition: binding and first reactions of Si₂H₆ [disilane] on Si(110), with one H on each top Si atom", "notation": "A star marks what is bound to the surface. SiH₃ is silyl.", "series": [{"series": "Selective deposition: Si₂H₆ [disilane] on each surface", "what_changes": "the surface"}, {"series": "Selective deposition: each precursor on Si(110), with one H on each top Si atom", "what_changes": "the precursor"}], "method": {"slab": "The slab was cut from the bulk crystal, with 5 atomic layers and an H-capped back. The lowest layer and its H are held. For this record DFT relaxed all but the 24 held atoms of the slab's 84 (Si₆₀H₂₄), in a periodic cell of 11.53 by 10.87 Å at 90° (1.25 nm²) that is 30 Å high.", "dft": "Plane-wave PAW DFT, with a cutoff of 510 eV (around which the plane waves fade out), a 2×2 mesh of k-points shifted from Γ by 0.5 and 0.5 of a step, Gaussian smearing of 0.01 eV and a dipole correction. Each gas is one molecule in a box, at the same cutoff. Structures were converged on r²SCAN+rVV10's own forces, to 0.03 eV/Å unless a doubt says otherwise, by our optimiser, in which a learned potential only chooses the next point. Each energy is then a single point with a search for lower electronic states, magnetic ones included. The values in HSE06-D3(BJ), optB88-vdW, rev-vdW-DF2 and ωB97M-V are such single points on r²SCAN+rVV10's structures, and not those methods' own minima or saddles.", "search_for_poses": "Poses of the whole molecule were proposed by the learned potential PET-MAD-S 1.6.0 and another learned potential, from 240 starts and by brief heating. DFT relaxed 6 of the lowest. The bound state is the lowest that stayed whole, of those and of the reactions' own starts, and a lower one may exist.", "search_for_reactions": "The sorts of reaction were chosen by rule, from the molecule's groups and the face's sites. Each was searched with the potential PET-MAD (PET-MAD-S 1.6, learned from r²SCAN without spin), with D3(BJ) added, from many docked starts at a few sites of each kind and from the lowest poses, by climbing from half-made bonds and by driving them. A second search with a learned potential proposed further paths. DFT followed the likeliest paths of the likeliest sorts, going by their tops and by how firmly their products are held. A product is its own path's, and a lower one may lie at another site. A saddle has a negative curvature in DFT, and was followed down on both sides. No barrier was searched for between the gas, the bound state and a path's own start. A lower path, or another reaction altogether, may exist.", "warnings": "The optimiser's points go through the program's interface for dynamics, which can warn of a trajectory's energy whenever the search jumps to an unrelated structure. A real change of electronic state at a given structure shows against its single point, and is then listed as a doubt.", "states": "All of these are r²SCAN+rVV10's, unless a key names another method. An atom's number is its place in the cell, and a bonded neighbour is any atom within about 1.3 times the sum of the covalent radii, which at a saddle can be a mere contact. Energies count from the surface before the step, with any arriving gas far away. An imaginary wavenumber is from DFT's curvature along a direction that the optimiser's model gave, so its size is a lower limit. Bader's charges are left out where their basins were doubtful, and on a slab with covalent bonds between like atoms, where their signs can mislead. Löwdin's are on another scale, and are too positive by the electrons that their orbitals miss, as their mean shows. A slab's gap and edges are those of the whole thin slab at its k-points, surface states and underside included, so they aren't the material's own. Those points omit Γ, so they can overstate even the slab's gap, and serve only to compare states. Where a molecule has no bound empty level, its LUMO is a state of its box. The dipole is the whole cell's, and is positive where its positive end is on top. Lists of vibrations hold the other atoms still, and so can give a smaller imaginary one. Positions are those of the molecule and the atoms that hold it, with the vacuum along +z."}, "known_errors": ["This method's transition states missed our check against measurements: r²SCAN+rVV10 put 18 of 19, mostly of small molecules on silicon and metals, lower against the gas than experiments do, and was off by 0.38 eV on average (76% of their mean size, or 3.7 decades in a rate at 250 °C), and rev-vdW-DF2 by 0.30 eV (59%). A second check judged r²SCAN+rVV10's mean errors by pass marks that we fixed beforehand. Its measurements are mostly of small molecules, and its desorptions mostly of weakly bound ones, near 200 K. The 55 free-energy barriers to desorption from metals were 22% off, mostly too high, which passes, but is no better than guessing one value for all (rev-vdW-DF2 was 30% off, mostly too low, and misses). Without Au and Ag r²SCAN+rVV10's error is 32%, which would miss. The 31 on bare oxides and graphite were 18% off, which passes (rev-vdW-DF2 was 29% off, and misses). The 20 prefactors of desorption were 1.5 decades off, mostly too high, which only just passes, but is no better than guessing one value for all. The 16 free-energy barriers to a first reaction on metals were 26% off, mostly too low, which misses (rev-vdW-DF2 was 26% off, mostly too low, and misses). The 14 free-energy barriers to a layer's decomposition on metals were 51% off, mostly too high, which misses, and is no better than guessing one value for all (rev-vdW-DF2 was 50% off, and misses). The worst was four times too high, in a perfect layer that left its fragments no free site, and 3 more layers gave no value. The 10 chances that a precursor reacts at a collision were 4.2 decades off, too high in 8, which misses, and is no better than guessing one value for all (rev-vdW-DF2 was 4.0 decades off, too high in 8, and misses). About half of those references are our estimates from the dose that saturates a face, whereas the calculation is for its best site. The 12 chances that H₂ or CH₄ reacts at a collision with a metal were 1.6 decades off, too high in 12, which passes (rev-vdW-DF2 was 1.0 decades off, too high in 10, and passes). The 43 full layers' densities were 27% off, which misses. On metals the outcome was right for 42 of 43 molecules that react on heating, and 18 of 27 that leave whole, which misses. Another 5 of its slowest cases hadn't ended. No rate was checked for a precursor of Mo, Ru or Hf, on a native oxide, or for any precursor on a layer.", "In r²SCAN+rVV10, 39 bound states moved by 0.02 eV on average (1% of the binding), and by 0.2 eV at most. The tops of 34 fastest reactions moved by 0.11 eV (11% of the barrier): four were lower by 0.1 to 0.5 eV, and three were higher, the worst by 0.8 and 1.2 eV. Once a slower reaction's top fell by 0.5 eV, which made it the fastest. Both searches share their potentials and their rules for sites, so they can miss the same path.", "Outside the rates, energies are electronic ones, extrapolated to no smearing, with no zero-point, thermal or entropy terms and no spin–orbit coupling. They hold for this slab and coverage, and the slab's size wasn't varied for this case.", "The face is one ideal slab, without steps, defects or impurities other than any that its description names, and it carries one such molecule in each cell.", "These are calculated steps on ideal slabs, and no forecast of whether or where a film grows, even where the methods agree. A rule that we built on such steps called 22 of 50 published cases of selective deposition rightly (44%), where always saying “no selectivity” gets 25."], "binding": {"value": {"quantity": "adsorption energy, which is negative where it binds. With its sign turned it's the barrier to desorption, if none lies in the way of adsorption", "eV": {"r²SCAN+rVV10": -0.22, "HSE06-D3(BJ)": -0.34, "optB88-vdW": -0.34, "rev-vdW-DF2": -0.25, "ωB97M-V": -0.3}, "agreement": "The slab's 5 methods with dispersion agree on the sign, and span 0.12 eV, or 55% of r²SCAN+rVV10's value."}, "relaxed_poses_above_the_lowest_in_r²SCAN+rVV10_eV": "0.00, 0.00, 0.01, 0.01, 0.01, 0.01. These are the relaxations' own energies, before any search for a lower magnetic state.", "held_by": "no bond or hydrogen bond, going by distances", "shortest_distances_Å": {"its Si to the face's H": 3.03}, "states": {"the surface alone": {"bonded_neighbours_Å": {"Si55": "H79 1.49, Si54 2.34, Si50 2.34, Si37 2.35", "H74": "Si50 1.50"}, "loewdin_charges_e": {"Si55": 0.14, "H74": -0.05, "mean of all atoms": 0.04}, "gap_eV": {"r²SCAN+rVV10": 2.07, "HSE06-D3(BJ)": 2.5}, "band_edges_from_the_vacuum_eV": {"r²SCAN+rVV10": {"highest_filled": -5.3, "lowest_empty": -3.23}, "HSE06-D3(BJ)": {"highest_filled": -5.52, "lowest_empty": -3.02}}, "dipole_e_Å": 0.0}, "the free molecule": {"bonded_neighbours_Å": {"Si85": "H86 1.48, H87 1.48, H88 1.48, Si89 2.33", "Si89": "H90 1.48, H92 1.48, H91 1.48, Si85 2.33", "H91": "Si89 1.48"}, "loewdin_charges_e": {"Si85": 0.4, "Si89": 0.4, "H91": -0.07, "mean of all atoms": 0.05}, "homo_lumo_gap_eV": {"r²SCAN+rVV10": 7.19, "HSE06-D3(BJ)": 7.47}}, "the bound molecule": {"bonded_neighbours_Å": {"Si55": "H79 1.49, Si50 2.35, Si54 2.35, Si37 2.35", "H74": "Si50 1.50", "Si85": "H88 1.48, H87 1.49, H86 1.49, Si89 2.34", "Si89": "H91 1.48, H92 1.49, H90 1.49, Si85 2.34", "H91": "Si89 1.48"}, "loewdin_charges_e": {"Si55": 0.14, "H74": -0.07, "Si85": 0.39, "Si89": 0.38, "H91": -0.08, "mean of all atoms": 0.04}, "gap_eV": {"r²SCAN+rVV10": 2.07, "HSE06-D3(BJ)": 2.5}, "dipole_e_Å": 0.0}}, "vibrations": {"method": "r²SCAN+rVV10, harmonic, with imaginary wavenumbers written as negative", "moving_atoms": "H6Si2", "zero_point_energy_less_the_reactants_eV": 0.02, "wavenumbers_per_cm": [2225, 2221, 2212, 2210, 2207, 2200, 949, 946, 935, 931, 903, 825, 624, 620, 429, 369, 361, 188, 123, 69, 48, 40, 28, 13]}, "positions_Å": "Si37 3.85 12.23 12.98; Si50 5.77 9.51 14.87; Si54 1.92 9.52 14.88; Si55 3.84 10.85 14.89; H74 5.78 8.61 16.06; H79 3.85 11.73 16.10; Si85 5.22 6.85 18.99; H86 6.07 6.62 20.18; H87 3.98 6.05 19.14; H88 5.95 6.38 17.79; Si89 4.69 9.12 18.84; H90 4.12 9.58 20.14; H91 3.68 9.37 17.78; H92 5.90 9.94 18.55"}, "reactions": [{"sort": "exchange of its SiH₃ with the face's Si–H", "equation": "Si–H* + Si₂H₆ → Si–SiH₃* + SiH₄", "reacting_bonds": {"where_the_path's_search_began": "at a SiH bonded to three Si, with that group's own hydrogen", "bonds_to_form": ["H74–Si89", "Si85–Si50"], "bonds_to_break": ["Si50–H74", "Si85–Si89"]}, "outcome": "One saddle was found on the path.", "clusters": "A value “on a cluster” is the slab's in ωB97M-V, plus the named method's less ωB97M-V's on H16Si6, which is cut from each structure around the reacting atoms, with H on its 7 cut bonds. A gas is its own cluster. Those runs are the DFT code's, all-electron and scalar-relativistic, with the functionals in x2c-TZVPPall with added diffuse functions, and with no counterpoise correction. CCSD(T) is on restricted Hartree–Fock orbitals, with a frozen core and frozen natural orbitals, in x2c-TZVPPall, and MP2 adds the step to x2c-QZVPPall with diffuse functions, without extrapolating. Whatever the cluster leaves out, such as most of a molecule's binding by dispersion, stays the hybrid's. As a test of the cut, the change from r²SCAN+rVV10 to ωB97M-V in the barrier differs by 0.02 eV between cluster and slab, or 1% of that value.", "values": [{"quantity": "barrier, from the bound molecule to the highest saddle", "eV": {"r²SCAN+rVV10": 2.34, "HSE06-D3(BJ)": 2.31, "optB88-vdW": 2.44, "rev-vdW-DF2": 2.32, "ωB97M-V": 2.69}, "agreement": "The slab's 5 methods with dispersion span 0.38 eV, or 16% of r²SCAN+rVV10's value."}, {"quantity": "energy of the highest saddle, from the reactants apart", "eV": {"r²SCAN+rVV10": 2.12, "CCSD(T) on a cluster": 2.45, "HSE06-D3(BJ)": 1.97, "optB88-vdW": 2.1, "rev-vdW-DF2": 2.07, "ωB97M-V": 2.39}, "agreement": "The slab's 5 methods with dispersion agree on the sign, and span 0.42 eV, or 20% of r²SCAN+rVV10's value."}, {"quantity": "reaction energy with all the products on the surface, from the reactants apart", "eV": {"r²SCAN+rVV10": -0.34, "CCSD(T) on a cluster": -0.45, "HSE06-D3(BJ)": -0.53, "optB88-vdW": -0.48, "rev-vdW-DF2": -0.39, "ωB97M-V": -0.44}, "agreement": "The slab's 5 methods with dispersion agree on the sign, and span 0.19 eV, or 56% of r²SCAN+rVV10's value."}, {"quantity": "reaction energy with the by-product in the gas, from the reactants apart", "eV": {"r²SCAN+rVV10": -0.2, "CCSD(T) on a cluster": -0.26, "HSE06-D3(BJ)": -0.31, "optB88-vdW": -0.25, "rev-vdW-DF2": -0.22, "ωB97M-V": -0.25}, "agreement": "The slab's 5 methods with dispersion agree on the sign, and span 0.11 eV, or 55% of r²SCAN+rVV10's value."}, {"quantity": "desorption energy of the by-product, which includes the surface's relaxation afterwards, with no barrier searched for", "eV": {"r²SCAN+rVV10": 0.14, "CCSD(T) on a cluster": 0.19, "HSE06-D3(BJ)": 0.23, "optB88-vdW": 0.23, "rev-vdW-DF2": 0.17, "ωB97M-V": 0.19}, "agreement": "The slab's 5 methods with dispersion agree on the sign, and span 0.09 eV, or 64% of r²SCAN+rVV10's value."}], "states": [{"state": "the path's start", "is": "a minimum", "energy_eV": -0.2, "lengths_Å": {"H74–Si89": 3.0, "Si85–Si50": 4.12, "Si50–H74": 1.5, "Si85–Si89": 2.35}, "bonded_neighbours_Å": {"Si50": "H74 1.50, Si55 2.34, Si57 2.34, Si45 2.35", "H74": "Si50 1.50", "Si85": "H87 1.49, H88 1.49, H86 1.49, Si89 2.35", "Si89": "H92 1.49, H90 1.49, H91 1.49, Si85 2.35"}, "loewdin_charges_e": {"Si50": 0.14, "H74": -0.07, "Si85": 0.38, "Si89": 0.38, "mean of all atoms": 0.04}, "gap_eV": {"r²SCAN+rVV10": 2.07, "HSE06-D3(BJ)": 2.5}, "dipole_e_Å": -0.01}, {"state": "the saddle", "is": "a saddle", "energy_eV": 2.12, "lengths_Å": {"H74–Si89": 1.92, "Si85–Si50": 2.53, "Si50–H74": 1.88, "Si85–Si89": 2.45}, "angles_deg": {"Si50–H74–Si89": 159, "Si85–Si89–H74": 47, "H74–Si50–Si85": 45, "Si89–Si85–Si50": 97}, "imaginary_wavenumber_per_cm": 804, "bonded_neighbours_Å": {"Si50": "H74 1.88, Si55 2.35, Si57 2.36, Si45 2.37, Si85 2.53", "H74": "Si85 1.81, Si50 1.88", "Si85": "H87 1.49, H86 1.51, H88 1.51, H74 1.81, Si89 2.45, Si50 2.53", "Si89": "H92 1.48, H90 1.48, H91 1.49, Si85 2.45"}, "loewdin_charges_e": {"Si50": 0.09, "H74": -0.04, "Si85": 0.38, "Si89": 0.46, "mean of all atoms": 0.04}, "gap_eV": {"r²SCAN+rVV10": 1.98, "HSE06-D3(BJ)": 2.42}, "dipole_e_Å": -0.05}, {"state": "the path's end", "is": "a minimum", "energy_eV": -0.34, "lengths_Å": {"H74–Si89": 1.48, "Si85–Si50": 2.35, "Si50–H74": 5.06, "Si85–Si89": 5.13}, "bonded_neighbours_Å": {"Si50": "Si55 2.35, Si57 2.35, Si85 2.35, Si45 2.36", "H74": "Si89 1.48", "Si85": "H87 1.48, H86 1.48, H88 1.49, Si50 2.35", "Si89": "H74 1.48, H92 1.48, H91 1.48, H90 1.48"}, "loewdin_charges_e": {"Si50": -0.01, "H74": -0.08, "Si85": 0.4, "Si89": 0.54, "mean of all atoms": 0.04}, "gap_eV": {"r²SCAN+rVV10": 2.05, "HSE06-D3(BJ)": 2.48}, "dipole_e_Å": -0.02}, {"state": "the surface after the step", "is": "a minimum", "lengths_Å": {"Si85–Si50": 2.35}, "bonded_neighbours_Å": {"Si50": "Si57 2.35, Si55 2.35, Si85 2.35, Si45 2.36", "Si85": "H87 1.48, H86 1.48, H88 1.49, Si50 2.35"}, "loewdin_charges_e": {"Si50": -0.01, "Si85": 0.4, "mean of all atoms": 0.04}, "gap_eV": {"r²SCAN+rVV10": 2.05, "HSE06-D3(BJ)": 2.48}, "band_edges_from_the_vacuum_eV": {"r²SCAN+rVV10": {"highest_filled": -5.31, "lowest_empty": -3.27}, "HSE06-D3(BJ)": {"highest_filled": -5.55, "lowest_empty": -3.06}}, "dipole_e_Å": -0.02}, {"state": "the leaving gas", "is": "a molecule of SiH₄", "lengths_Å": {"H74–Si89": 1.48}, "bonded_neighbours_Å": {"H74": "Si89 1.48", "Si89": "H91 1.48, H74 1.48, H90 1.48, H92 1.48"}, "loewdin_charges_e": {"H74": -0.08, "Si89": 0.56, "mean of all atoms": 0.05}, "homo_lumo_gap_eV": {"r²SCAN+rVV10": 8.81, "HSE06-D3(BJ)": 9.02}}], "vibrations_at_its_top": {"method": "r²SCAN+rVV10, harmonic, with imaginary wavenumbers written as negative", "moving_atoms": "H7Si3", "zero_point_energy_less_the_reactants_eV": -0.02, "wavenumbers_per_cm": [2238, 2218, 2154, 2126, 2088, 1997, 1308, 1255, 1029, 950, 946, 901, 831, 773, 636, 573, 493, 452, 381, 374, 356, 338, 297, 232, 148, 126, 78, 71, 29, -807]}, "positions_Å": {"the saddle": "Si45 5.75 8.15 13.04; Si50 5.71 9.53 14.97; Si55 3.82 10.92 14.86; Si57 7.66 10.86 14.86; H74 4.70 8.83 16.39; Si85 6.28 8.57 17.24; H86 7.57 8.38 17.99; H87 6.06 7.20 16.70; H88 6.05 10.04 17.51; Si89 4.01 8.63 18.17; H90 3.35 9.95 18.04; H91 4.44 8.50 19.59; H92 3.07 7.51 17.90", "the surface after the step": "Si45 5.77 8.14 13.01; Si50 5.78 9.53 14.92; Si55 3.85 10.87 14.87; Si57 7.69 10.89 14.85; Si85 5.93 8.68 17.10; H86 7.35 8.40 17.44; H87 5.12 7.46 17.38; H88 5.45 9.78 17.97"}}, {"sort": "a swap of its SiH₃ for the hydrogen of the face's Si–H", "equation": "Si–H* + Si₂H₆ → Si–SiH₃* + SiH₄", "reacting_bonds": {"where_the_path's_search_began": "at a SiH bonded to three Si", "bonds_to_form": ["Si52–Si89", "Si85–H76"], "bonds_to_break": ["Si52–H76"], "bonds_free_to_break_or_stay": ["Si85–Si89"]}, "outcome": "One saddle was found on the path.", "clusters": "A value “on a cluster” is the slab's in ωB97M-V, plus the named method's less ωB97M-V's on H16Si6, which is cut from each structure around the reacting atoms, with H on its 7 cut bonds. A gas is its own cluster. Those runs are the DFT code's, all-electron and scalar-relativistic, with the functionals in x2c-TZVPPall with added diffuse functions, and with no counterpoise correction. CCSD(T) is on restricted Hartree–Fock orbitals, with a frozen core and frozen natural orbitals, in x2c-TZVPPall, and MP2 adds the step to x2c-QZVPPall with diffuse functions, without extrapolating. Whatever the cluster leaves out, such as most of a molecule's binding by dispersion, stays the hybrid's. As a test of the cut, the change from r²SCAN+rVV10 to ωB97M-V in the barrier differs by 0.02 eV between cluster and slab, or 1% of that value.", "values": [{"quantity": "barrier, from the bound molecule to the highest saddle", "eV": {"r²SCAN+rVV10": 2.34, "HSE06-D3(BJ)": 2.31, "optB88-vdW": 2.44, "rev-vdW-DF2": 2.32, "ωB97M-V": 2.69}, "agreement": "The slab's 5 methods with dispersion span 0.38 eV, or 16% of r²SCAN+rVV10's value."}, {"quantity": "energy of the highest saddle, from the reactants apart", "eV": {"r²SCAN+rVV10": 2.12, "CCSD(T) on a cluster": 2.45, "HSE06-D3(BJ)": 1.97, "optB88-vdW": 2.1, "rev-vdW-DF2": 2.07, "ωB97M-V": 2.39}, "agreement": "The slab's 5 methods with dispersion agree on the sign, and span 0.42 eV, or 20% of r²SCAN+rVV10's value."}, {"quantity": "reaction energy with all the products on the surface, from the reactants apart", "eV": {"r²SCAN+rVV10": -0.34, "CCSD(T) on a cluster": -0.45, "HSE06-D3(BJ)": -0.53, "optB88-vdW": -0.48, "rev-vdW-DF2": -0.39, "ωB97M-V": -0.44}, "agreement": "The slab's 5 methods with dispersion agree on the sign, and span 0.19 eV, or 56% of r²SCAN+rVV10's value."}, {"quantity": "reaction energy with the by-product in the gas, from the reactants apart", "eV": {"r²SCAN+rVV10": -0.2, "CCSD(T) on a cluster": -0.26, "HSE06-D3(BJ)": -0.31, "optB88-vdW": -0.25, "rev-vdW-DF2": -0.22, "ωB97M-V": -0.25}, "agreement": "The slab's 5 methods with dispersion agree on the sign, and span 0.11 eV, or 55% of r²SCAN+rVV10's value."}, {"quantity": "desorption energy of the by-product, which includes the surface's relaxation afterwards, with no barrier searched for", "eV": {"r²SCAN+rVV10": 0.14, "CCSD(T) on a cluster": 0.19, "HSE06-D3(BJ)": 0.23, "optB88-vdW": 0.23, "rev-vdW-DF2": 0.17, "ωB97M-V": 0.19}, "agreement": "The slab's 5 methods with dispersion agree on the sign, and span 0.09 eV, or 64% of r²SCAN+rVV10's value."}], "states": [{"state": "the saddle", "is": "a saddle", "energy_eV": 2.12, "lengths_Å": {"Si52–Si89": 2.53, "Si85–H76": 1.91, "Si52–H76": 1.88, "Si85–Si89": 2.45}, "angles_deg": {"H76–Si52–Si89": 46, "Si85–Si89–Si52": 97, "Si52–H76–Si85": 160, "Si89–Si85–H76": 47}, "imaginary_wavenumber_per_cm": 802, "bonded_neighbours_Å": {"Si52": "H76 1.88, Si59 2.35, Si57 2.36, Si47 2.37, Si89 2.53", "H76": "Si89 1.81, Si52 1.88", "Si85": "H86 1.48, H87 1.48, H88 1.49, Si89 2.45", "Si89": "H90 1.49, H92 1.51, H91 1.51, H76 1.81, Si85 2.45, Si52 2.53"}, "loewdin_charges_e": {"Si52": 0.09, "H76": -0.04, "Si85": 0.46, "Si89": 0.38, "mean of all atoms": 0.04}, "gap_eV": {"r²SCAN+rVV10": 1.98, "HSE06-D3(BJ)": 2.42}, "dipole_e_Å": -0.05}, {"state": "the path's end", "is": "a minimum", "energy_eV": -0.34, "lengths_Å": {"Si52–Si89": 2.35, "Si85–H76": 1.48, "Si52–H76": 5.12, "Si85–Si89": 5.22}, "bonded_neighbours_Å": {"Si52": "Si57 2.35, Si59 2.35, Si89 2.35, Si47 2.36", "H76": "Si85 1.48", "Si85": "H76 1.48, H86 1.48, H88 1.48, H87 1.48", "Si89": "H90 1.48, H92 1.49, H91 1.49, Si52 2.35"}, "loewdin_charges_e": {"Si52": -0.01, "H76": -0.08, "Si85": 0.54, "Si89": 0.4, "mean of all atoms": 0.04}, "gap_eV": {"r²SCAN+rVV10": 2.05, "HSE06-D3(BJ)": 2.48}, "dipole_e_Å": -0.02}, {"state": "the surface after the step", "is": "a minimum", "lengths_Å": {"Si52–Si89": 2.35}, "bonded_neighbours_Å": {"Si52": "Si57 2.35, Si59 2.35, Si89 2.35, Si47 2.36", "Si89": "H90 1.48, H92 1.49, H91 1.49, Si52 2.35"}, "loewdin_charges_e": {"Si52": -0.01, "Si89": 0.4, "mean of all atoms": 0.04}, "gap_eV": {"r²SCAN+rVV10": 2.05, "HSE06-D3(BJ)": 2.48}, "band_edges_from_the_vacuum_eV": {"r²SCAN+rVV10": {"highest_filled": -5.31, "lowest_empty": -3.27}, "HSE06-D3(BJ)": {"highest_filled": -5.55, "lowest_empty": -3.07}}, "dipole_e_Å": -0.02}]}, {"sort": "scission of its Si–H bond", "equation": "Si₂H₆ → SiH₂(SiH₃)* + H*, opening one of the face's Si–Si bonds", "reacting_bonds": {"where_the_path's_search_began": "with the molecule's Si brought to a SiH bonded to three Si, and its H to a SiH bonded to three Si, across the bond between those", "bonds_to_form": ["Si85–Si49", "H86–Si58"], "bonds_to_break": ["Si85–H86", "Si49–Si58"]}, "outcome": "One saddle was found on the path.", "clusters": "A value “on a cluster” is the slab's in ωB97M-V, plus the named method's less ωB97M-V's on H20Si8, which is cut from each structure around the reacting atoms, with H on its 10 cut bonds. A gas is its own cluster. Those runs are the DFT code's, all-electron and scalar-relativistic, with the functionals in x2c-TZVPPall with added diffuse functions, and with no counterpoise correction. CCSD(T) is on restricted Hartree–Fock orbitals, with a frozen core and frozen natural orbitals, in x2c-TZVPPall, and MP2 adds the step to x2c-QZVPPall with diffuse functions, without extrapolating. Whatever the cluster leaves out, such as most of a molecule's binding by dispersion, stays the hybrid's. As a test of the cut, the change from r²SCAN+rVV10 to ωB97M-V in the barrier differs by 0.03 eV between cluster and slab, or 1% of that value.", "values": [{"quantity": "barrier, from the bound molecule to the highest saddle", "eV": {"r²SCAN+rVV10": 2.51, "HSE06-D3(BJ)": 2.5, "optB88-vdW": 2.56, "rev-vdW-DF2": 2.43, "ωB97M-V": 2.9}, "agreement": "The slab's 5 methods with dispersion span 0.47 eV, or 19% of r²SCAN+rVV10's value."}, {"quantity": "energy of the highest saddle, from the reactants apart", "eV": {"r²SCAN+rVV10": 2.28, "CCSD(T) on a cluster": 2.65, "HSE06-D3(BJ)": 2.16, "optB88-vdW": 2.22, "rev-vdW-DF2": 2.18, "ωB97M-V": 2.6}, "agreement": "The slab's 5 methods with dispersion agree on the sign, and span 0.44 eV, or 19% of r²SCAN+rVV10's value."}, {"quantity": "reaction energy with all the products on the surface, from the reactants apart", "eV": {"r²SCAN+rVV10": 0.81, "CCSD(T) on a cluster": 0.75, "HSE06-D3(BJ)": 0.57, "optB88-vdW": 0.73, "rev-vdW-DF2": 0.78, "ωB97M-V": 0.69}, "agreement": "The slab's 5 methods with dispersion agree on the sign, and span 0.24 eV, or 30% of r²SCAN+rVV10's value."}], "states": [{"state": "the saddle", "is": "a saddle", "energy_eV": 2.28, "lengths_Å": {"Si85–Si49": 2.45, "H86–Si58": 1.8, "Si85–H86": 1.95, "Si49–Si58": 2.5}, "angles_deg": {"H86–Si85–Si49": 47, "Si58–Si49–Si85": 96, "Si85–H86–Si58": 156, "Si49–Si58–H86": 46}, "imaginary_wavenumber_per_cm": 640, "bonded_neighbours_Å": {"Si49": "H73 1.53, H86 1.80, Si46 2.39, Si56 2.41, Si85 2.45, Si58 2.50", "Si58": "H82 1.50, H86 1.80, Si51 2.36, Si40 2.37, Si49 2.50", "Si85": "H88 1.49, H87 1.50, Si89 2.35, Si49 2.45", "H86": "Si58 1.80, Si49 1.80"}, "loewdin_charges_e": {"Si49": 0.18, "Si58": 0.23, "Si85": 0.29, "H86": -0.04, "mean of all atoms": 0.04}, "gap_eV": {"r²SCAN+rVV10": 1.74, "HSE06-D3(BJ)": 2.18}, "dipole_e_Å": 0.04}, {"state": "the path's end", "is": "a minimum", "energy_eV": 0.81, "lengths_Å": {"Si85–Si49": 2.36, "H86–Si58": 1.49, "Si85–H86": 3.39, "Si49–Si58": 3.36}, "bonded_neighbours_Å": {"Si49": "H73 1.49, Si46 2.32, Si56 2.34, Si85 2.36", "Si58": "H86 1.49, H82 1.49, Si51 2.35, Si40 2.36", "Si85": "H87 1.48, H88 1.49, Si89 2.35, Si49 2.36", "H86": "Si58 1.49"}, "loewdin_charges_e": {"Si49": 0.14, "Si58": 0.28, "Si85": 0.23, "H86": -0.08, "mean of all atoms": 0.04}, "gap_eV": {"r²SCAN+rVV10": 2.03, "HSE06-D3(BJ)": 2.47}, "dipole_e_Å": -0.01}]}, {"sort": "exchange of its H with the face's Si–H", "equation": "Si–H* + Si₂H₆ → Si–SiH₂(SiH₃)* + H₂", "reacting_bonds": {"where_the_path's_search_began": "at a SiH bonded to three Si, with that group's own hydrogen", "bonds_to_form": ["H76–H87", "Si85–Si52"], "bonds_to_break": ["Si52–H76", "Si85–H87"]}, "outcome": "One saddle was found on the path.", "clusters": "A value “on a cluster” is the slab's in ωB97M-V, plus the named method's less ωB97M-V's on H16Si6, which is cut from each structure around the reacting atoms, with H on its 7 cut bonds. A gas is its own cluster. Those runs are the DFT code's, all-electron and scalar-relativistic, with the functionals in x2c-TZVPPall with added diffuse functions, and with no counterpoise correction. CCSD(T) is on restricted Hartree–Fock orbitals, with a frozen core and frozen natural orbitals, in x2c-TZVPPall, and MP2 adds the step to x2c-QZVPPall with diffuse functions, without extrapolating. Whatever the cluster leaves out, such as most of a molecule's binding by dispersion, stays the hybrid's. As a test of the cut, the change from r²SCAN+rVV10 to ωB97M-V in the barrier differs by 0.01 eV between cluster and slab, or 1% of that value.", "values": [{"quantity": "barrier, from the bound molecule to the highest saddle", "eV": {"r²SCAN+rVV10": 2.54, "HSE06-D3(BJ)": 2.52, "optB88-vdW": 2.59, "rev-vdW-DF2": 2.48, "ωB97M-V": 2.9}, "agreement": "The slab's 5 methods with dispersion span 0.42 eV, or 17% of r²SCAN+rVV10's value."}, {"quantity": "energy of the highest saddle, from the reactants apart", "eV": {"r²SCAN+rVV10": 2.31, "CCSD(T) on a cluster": 2.62, "HSE06-D3(BJ)": 2.18, "optB88-vdW": 2.25, "rev-vdW-DF2": 2.23, "ωB97M-V": 2.6}, "agreement": "The slab's 5 methods with dispersion agree on the sign, and span 0.42 eV, or 18% of r²SCAN+rVV10's value."}, {"quantity": "reaction energy with all the products on the surface, from the reactants apart", "eV": {"r²SCAN+rVV10": -0.22, "CCSD(T) on a cluster": -0.27, "HSE06-D3(BJ)": -0.42, "optB88-vdW": -0.34, "rev-vdW-DF2": -0.27, "ωB97M-V": -0.21}, "agreement": "The slab's 5 methods with dispersion agree on the sign, and span 0.21 eV, or 95% of r²SCAN+rVV10's value."}, {"quantity": "reaction energy with the by-product in the gas, from the reactants apart", "eV": {"r²SCAN+rVV10": -0.18, "CCSD(T) on a cluster": -0.21, "HSE06-D3(BJ)": -0.36, "optB88-vdW": -0.27, "rev-vdW-DF2": -0.22, "ωB97M-V": -0.16}, "agreement": "The slab's 5 methods with dispersion agree on the sign, and span 0.20 eV, or 111% of r²SCAN+rVV10's value."}, {"quantity": "desorption energy of the by-product, which includes the surface's relaxation afterwards, with no barrier searched for", "eV": {"r²SCAN+rVV10": 0.04, "CCSD(T) on a cluster": 0.06, "HSE06-D3(BJ)": 0.06, "optB88-vdW": 0.07, "rev-vdW-DF2": 0.05, "ωB97M-V": 0.06}, "agreement": "The slab's 5 methods with dispersion agree on the sign, and span 0.03 eV, about a value near zero."}], "states": [{"state": "the saddle", "is": "a saddle", "energy_eV": 2.31, "lengths_Å": {"H76–H87": 1.12, "Si85–Si52": 2.73, "Si52–H76": 1.9, "Si85–H87": 1.7}, "angles_deg": {"Si52–H76–H87": 173, "Si85–H87–H76": 68, "H76–Si52–Si85": 36, "H87–Si85–Si52": 82}, "imaginary_wavenumber_per_cm": 1442, "bonded_neighbours_Å": {"Si52": "H76 1.90, Si59 2.34, Si57 2.34, Si47 2.36, Si85 2.73", "H76": "Si85 1.64, Si52 1.90", "Si85": "H88 1.49, H86 1.52, H76 1.64, H87 1.70, Si89 2.35, Si52 2.73", "H87": "Si85 1.70"}, "loewdin_charges_e": {"Si52": -0.05, "H76": 0.1, "Si85": 0.51, "H87": -0.12, "mean of all atoms": 0.04}, "gap_eV": {"r²SCAN+rVV10": 1.96, "HSE06-D3(BJ)": 2.41}, "dipole_e_Å": 0.02}, {"state": "the path's end", "is": "a minimum", "energy_eV": -0.22, "lengths_Å": {"H76–H87": 0.74, "Si85–Si52": 2.37, "Si52–H76": 5.59, "Si85–H87": 4.38}, "bonded_neighbours_Å": {"Si52": "Si59 2.34, Si57 2.35, Si47 2.36, Si85 2.37", "H76": "H87 0.74", "Si85": "H88 1.48, H86 1.49, Si89 2.35, Si52 2.37", "H87": "H76 0.74"}, "loewdin_charges_e": {"Si52": 0.0, "H76": 0.02, "Si85": 0.24, "H87": 0.05, "mean of all atoms": 0.04}, "gap_eV": {"r²SCAN+rVV10": 2.05, "HSE06-D3(BJ)": 2.49}, "dipole_e_Å": -0.01}, {"state": "the surface after the step", "is": "a minimum", "lengths_Å": {"Si85–Si52": 2.37}, "bonded_neighbours_Å": {"Si52": "Si59 2.34, Si57 2.35, Si47 2.36, Si85 2.37", "Si85": "H88 1.48, H86 1.49, Si89 2.35, Si52 2.37"}, "loewdin_charges_e": {"Si52": 0.0, "Si85": 0.24, "mean of all atoms": 0.04}, "gap_eV": {"r²SCAN+rVV10": 2.05, "HSE06-D3(BJ)": 2.49}, "band_edges_from_the_vacuum_eV": {"r²SCAN+rVV10": {"highest_filled": -5.32, "lowest_empty": -3.27}, "HSE06-D3(BJ)": {"highest_filled": -5.56, "lowest_empty": -3.07}}, "dipole_e_Å": -0.02}]}], "other_sorts_that_were_searched": [{"sort": "scission of its Si–SiH₃ bond", "equation": "Si₂H₆ → SiH₃* + SiH₃*", "outcome": "The potential ranked it behind those above, so DFT didn't follow it."}], "rates": {"about": "Rates are by transition-state theory, from each named method's energies on r²SCAN+rVV10's structures, with a value for each temperature. The spread is the range of the methods' logarithms. rev-vdW-DF2 and optB88-vdW are close kin, so their agreement shows little. Gases are ideal, with their translation, rigid rotation, symmetry number and spin. Calculated vibrations are r²SCAN+rVV10's harmonic ones, of the whole molecule and of the surface's light atoms that it engages. A small imaginary one counts as real, and any under 50 cm⁻¹ is raised to that. Estimated vibrations come from a rule of ours, which turns a gas's rigid motions into soft vibrations and is fitted to calculated ones, so their prefactors are only typical ones. On 919 calculated states, most of them outside that fit, it misses the free energy's thermal part by 12% on average (about 13-fold in a rate at 280 °C), and by far more with bulky ligands, so it's shifted to match a like calculated state where there is one. Every site is taken to cover 0.2 nm², to match the calculated one, to ignore its neighbours and to trap each molecule that strikes it while it's empty. Desorption follows from that by detailed balance. “At once” marks a constant over kT/h, about 10¹³ s⁻¹, where this theory fails and no spread is given. A reaction's rate is how fast an unreacted site is converted for good, if that were its only reaction. A product can fall back until its by-product leaves, or until a further step uses it up, which is assumed to take a second. Only the time that a site spends unreacted is counted, so a rate can exceed that step's. The rate includes the wait for a molecule, so it can't exceed the collisions, and methods that all reach that limit may still differ on the barrier. Tunnelling, other conformers and a weakly bound molecule's free gliding are left out, so the spread isn't the whole error. These are single steps on an ideal face, and not rates of growth.", "celsius": [150, 250, 350, 450], "gas_pressure_Pa": 10, "log10_collisions_with_a_site_per_second": [4.5, 4.5, 4.4, 4.4], "the_whole_molecule": {"vibrations": "calculated", "entropy_of_adsorption_J_per_mol_K_at_250_C_and_1_bar": -125, "desorption": {"log10_rate_constant_per_second": {"r²SCAN+rVV10": ["at once", "at once", "at once", "at once"], "rev-vdW-DF2": ["at once", "at once", "at once", "at once"], "optB88-vdW": [12.0, 12.6, 12.9, 13.1], "HSE06-D3(BJ)": [12.0, 12.5, 12.9, 13.1], "ωB97M-V": [12.5, 13.0, "at once", "at once"]}}, "log10_share_of_sites_taken_if_it_did_not_react": {"r²SCAN+rVV10": [-8.9, -9.2, -9.4, -9.5], "rev-vdW-DF2": [-8.6, -9.0, -9.2, -9.4], "optB88-vdW": [-7.5, -8.1, -8.5, -8.7], "HSE06-D3(BJ)": [-7.5, -8.1, -8.4, -8.7], "ωB97M-V": [-8.0, -8.5, -8.8, -9.0], "spread": [1.4, 1.1, 1.0, 0.8]}}, "reactions": [{"equation": "Si–H* + Si₂H₆ → Si–SiH₃* + SiH₄", "vibrations": "calculated", "over_its_transition_state_from_the_bound_molecule": {"log10_prefactor_per_second_at_250_C": 11.3, "arrhenius_activation_energy_eV_at_250_C": {"r²SCAN+rVV10": 2.29, "rev-vdW-DF2": 2.26, "optB88-vdW": 2.39, "HSE06-D3(BJ)": 2.26, "ωB97M-V": 2.64}, "log10_rate_constant_per_second": {"r²SCAN+rVV10": [-15.9, -10.7, -7.2, -4.6], "rev-vdW-DF2": [-15.6, -10.5, -7.0, -4.4], "optB88-vdW": [-17.1, -11.7, -8.0, -5.3], "HSE06-D3(BJ)": [-15.6, -10.4, -6.9, -4.4], "ωB97M-V": [-20.1, -14.1, -10.0, -7.1], "spread": [4.5, 3.7, 3.1, 2.7]}}, "log10_reverse_rate_constant_per_second": {"r²SCAN+rVV10": [-18.2, -12.7, -9.1, -6.4], "rev-vdW-DF2": [-18.2, -12.8, -9.1, -6.4], "optB88-vdW": [-19.7, -13.9, -10.1, -7.3], "HSE06-D3(BJ)": [-18.7, -13.2, -9.4, -6.7], "ωB97M-V": [-22.6, -16.4, -12.1, -9.0], "spread": [4.4, 3.7, 3.0, 2.6]}, "desorption_of_its_by_product": {"log10_prefactor_per_second_at_250_C": 13.2, "arrhenius_activation_energy_eV_at_250_C": {"r²SCAN+rVV10": 0.03, "rev-vdW-DF2": 0.06, "optB88-vdW": 0.12, "HSE06-D3(BJ)": 0.12, "ωB97M-V": 0.08}, "log10_rate_constant_per_second": {"r²SCAN+rVV10": [12.8, 12.9, 13.0, 13.0], "rev-vdW-DF2": [12.5, 12.7, 12.8, 12.8], "optB88-vdW": [11.8, 12.1, 12.3, 12.4], "HSE06-D3(BJ)": [11.8, 12.1, 12.3, 12.4], "ωB97M-V": [12.3, 12.5, 12.6, 12.6], "spread": [1.0, 0.8, 0.7, 0.6]}}, "log10_chance_that_a_colliding_molecule_reacts_before_it_leaves": {"r²SCAN+rVV10": [-29.3, -24.4, -21.0, -18.5], "rev-vdW-DF2": [-28.7, -23.9, -20.6, -18.2], "optB88-vdW": [-29.1, -24.2, -20.9, -18.4], "HSE06-D3(BJ)": [-27.6, -23.0, -19.8, -17.5], "ωB97M-V": [-32.6, -27.1, -23.2, -20.5], "spread": [5.0, 4.1, 3.4, 3.0]}, "log10_rate_per_site_per_second_if_it_were_the_only_reaction": {"r²SCAN+rVV10": [-24.8, -19.9, -16.6, -14.1], "rev-vdW-DF2": [-24.2, -19.5, -16.2, -13.8], "optB88-vdW": [-24.6, -19.8, -16.5, -14.0], "HSE06-D3(BJ)": [-23.1, -18.5, -15.4, -13.1], "ωB97M-V": [-28.1, -22.6, -18.8, -16.1], "spread": [5.0, 4.1, 3.4, 3.0]}}, {"equation": "Si–H* + Si₂H₆ → Si–SiH₃* + SiH₄", "vibrations": "calculated and estimated", "over_its_transition_state_from_the_bound_molecule": {"log10_prefactor_per_second_at_250_C": 11.3, "log10_rate_constant_per_second": {"r²SCAN+rVV10": [-15.9, -10.7, -7.2, -4.6], "rev-vdW-DF2": [-15.6, -10.5, -7.0, -4.5], "optB88-vdW": [-17.1, -11.7, -8.0, -5.3], "HSE06-D3(BJ)": [-15.6, -10.5, -7.0, -4.4], "ωB97M-V": [-20.1, -14.1, -10.0, -7.1], "spread": [4.5, 3.6, 3.0, 2.7]}}, "log10_rate_per_site_per_second_if_it_were_the_only_reaction": {"r²SCAN+rVV10": [-24.8, -19.9, -16.6, -14.2], "rev-vdW-DF2": [-24.2, -19.5, -16.2, -13.8], "optB88-vdW": [-24.6, -19.8, -16.5, -14.1], "HSE06-D3(BJ)": [-23.1, -18.5, -15.4, -13.1], "ωB97M-V": [-28.1, -22.6, -18.8, -16.1], "spread": [5.0, 4.1, 3.4, 3.0]}}, {"equation": "Si₂H₆ → SiH₂(SiH₃)* + H*, opening one of the face's Si–Si bonds", "note": "By r²SCAN+rVV10 at 350 °C its product mostly falls back, so its rate rests on the assumed further step, and would be higher if that is quicker.", "vibrations": "calculated and estimated", "over_its_transition_state_from_the_bound_molecule": {"log10_prefactor_per_second_at_250_C": 11.7, "log10_rate_constant_per_second": {"r²SCAN+rVV10": [-17.3, -11.8, -8.0, -5.3], "rev-vdW-DF2": [-16.4, -11.0, -7.4, -4.7], "optB88-vdW": [-18.0, -12.3, -8.5, -5.7], "HSE06-D3(BJ)": [-17.3, -11.7, -8.0, -5.3], "ωB97M-V": [-22.0, -15.5, -11.2, -8.0], "spread": [5.6, 4.5, 3.8, 3.3]}}, "log10_rate_per_site_per_second_if_it_were_the_only_reaction": {"r²SCAN+rVV10": [-26.2, -21.1, -19.0, -18.0], "rev-vdW-DF2": [-25.0, -20.3, -18.7, -17.8], "optB88-vdW": [-25.5, -20.5, -18.3, -17.4], "HSE06-D3(BJ)": [-24.7, -19.8, -17.1, -16.3], "ωB97M-V": [-30.0, -24.0, -20.0, -17.4], "spread": [5.3, 4.2, 2.9, 1.7]}}, {"equation": "Si–H* + Si₂H₆ → Si–SiH₂(SiH₃)* + H₂", "vibrations": "calculated and estimated", "over_its_transition_state_from_the_bound_molecule": {"log10_prefactor_per_second_at_250_C": 12.0, "log10_rate_constant_per_second": {"r²SCAN+rVV10": [-17.4, -11.8, -8.0, -5.2], "rev-vdW-DF2": [-16.7, -11.2, -7.5, -4.8], "optB88-vdW": [-18.0, -12.2, -8.3, -5.5], "HSE06-D3(BJ)": [-17.2, -11.6, -7.8, -5.1], "ωB97M-V": [-21.7, -15.3, -10.9, -7.7], "spread": [5.0, 4.1, 3.4, 2.9]}}, "log10_rate_per_site_per_second_if_it_were_the_only_reaction": {"r²SCAN+rVV10": [-26.3, -21.0, -17.4, -14.7], "rev-vdW-DF2": [-25.3, -20.2, -16.7, -14.2], "optB88-vdW": [-25.5, -20.3, -16.8, -14.3], "HSE06-D3(BJ)": [-24.7, -19.7, -16.3, -13.8], "ωB97M-V": [-29.7, -23.8, -19.7, -16.7], "spread": [5.0, 4.1, 3.4, 2.9]}}]}, "run_times": ["placing of the adsorbate's starts, by geometry alone: 4 s on 4 vCPUs (AMD EPYC).", "relaxations with a learned potential, and not DFT, 2 runs (92 atoms): 2 to 25 s each on one shared H100.", "anneals by molecular dynamics, and relaxations with a learned potential, and not DFT, 5 runs (87 to 92 atoms): 32 to 72 s each on one shared H100.", "search for poses with the learned potential PET-MAD-S 1.6.0 and D3 (92 atoms): 704 s on 16 vCPUs (Intel Xeon).", "r²SCAN+rVV10 relaxation, with the learned potential PET-MAD choosing the steps, 19 runs (84 to 92 atoms): 31 to 124 s each on 16 vCPUs (AMD EPYC, Intel Xeon).", "r²SCAN+rVV10 single point, with a search for lower electronic states, 26 runs (84 to 92 atoms): 54 to 266 s each on 16 vCPUs (AMD EPYC, Intel Xeon).", "r²SCAN+rVV10 relaxation of a molecule in the DFT code, with the learned potential PET-MAD choosing the steps, 4 runs (2 to 8 atoms): 16 to 22 s each on 8 vCPUs (AMD EPYC, Intel Xeon).", "r²SCAN+rVV10 single point of a molecule in the DFT code, with a search for lower electronic states, 4 runs (2 to 8 atoms): 19 to 26 s each on 8 vCPUs (AMD EPYC, Intel Xeon).", "search for the step's paths with the learned potential PET-MAD and D3(BJ), 5 runs (92 atoms): 817 to 3,700 s each on 16 vCPUs (AMD EPYC).", "first guesses at the step's saddles with the learned potential PET-MAD and D3(BJ), 5 runs (92 atoms): 138 to 299 s each on 16 vCPUs (AMD EPYC, Intel Xeon).", "searches for saddles and their ends with a learned potential, and not DFT, 15 runs (92 atoms): 7 to 744 s each on one shared H100.", "turning groups about their bonds, with no energies, 5 runs: 3 to 4 s each on 4 vCPUs (AMD EPYC).", "checks of the proposed structures with the learned potential PET-MAD and D3(BJ), 5 runs (92 atoms): 49 to 71 s each on 8 vCPUs (AMD EPYC, Intel Xeon).", "r²SCAN+rVV10 search for saddles and their ends in the DFT code, with the learned potential PET-MAD choosing the steps, 4 runs (92 atoms): 350 to 2,678 s each on 32 vCPUs (AMD EPYC, Intel Xeon).", "rev-vdW-DF2 single point of a molecule in the DFT code, with a search for lower electronic states, 4 runs (2 to 8 atoms): 12 to 16 s each on 8 vCPUs (AMD EPYC, Intel Xeon).", "optB88-vdW single point of a molecule in the DFT code, with a search for lower electronic states, 4 runs (2 to 8 atoms): 12 to 16 s each on 8 vCPUs (AMD EPYC, Intel Xeon).", "HSE06-D3(BJ) single point of a molecule in the DFT code, with a search for lower electronic states, 4 runs (2 to 8 atoms): 14 to 38 s each on 8 vCPUs (AMD EPYC, Intel Xeon).", "ωB97M-V single point of a molecule in the DFT code, with a search for lower electronic states, 4 runs (2 to 8 atoms): 35 to 198 s each on 8 vCPUs (AMD EPYC, Intel Xeon).", "rev-vdW-DF2 single point, with a search for lower electronic states, 2 runs (84 to 92 atoms): 56 to 112 s each on 16 vCPUs (AMD EPYC, Intel Xeon).", "optB88-vdW single point, with a search for lower electronic states, 2 runs (84 to 92 atoms): 60 to 136 s each on 16 vCPUs (Intel Xeon).", "HSE06-D3(BJ) single point, with a search for lower electronic states, 2 runs (84 to 92 atoms): 251 to 356 s each on 16 vCPUs (AMD EPYC).", "ωB97M-V single point, with a search for lower electronic states, 2 runs (84 to 92 atoms): 1,296 to 1,958 s each on 16 vCPUs (AMD EPYC, Intel Xeon).", "rev-vdW-DF2 single points on 4 structures in the DFT code, with a search for lower electronic states, 3 runs (92 atoms): 162 to 188 s each on 16 vCPUs (AMD EPYC, Intel Xeon).", "optB88-vdW single points on 4 structures in the DFT code, with a search for lower electronic states, 3 runs (92 atoms): 170 to 578 s each on 16 vCPUs (AMD EPYC, Intel Xeon).", "HSE06-D3(BJ) single points on 4 structures in the DFT code, with a search for lower electronic states, 3 runs (92 atoms): 1,147 to 3,315 s each on 16 vCPUs (AMD EPYC, Intel Xeon).", "ωB97M-V single points on 4 structures in the DFT code, with a search for lower electronic states, 3 runs (92 atoms): 4,396 to 8,811 s each on 16 vCPUs (AMD EPYC, Intel Xeon).", "rev-vdW-DF2 single points on 3 structures in the DFT code, with a search for lower electronic states (92 atoms): 432 s on 16 vCPUs (Intel Xeon).", "optB88-vdW single points on 3 structures in the DFT code, with a search for lower electronic states (92 atoms): 120 s on 16 vCPUs (AMD EPYC).", "HSE06-D3(BJ) single points on 3 structures in the DFT code, with a search for lower electronic states (92 atoms): 1,007 s on 16 vCPUs (AMD EPYC).", "ωB97M-V single points on 3 structures in the DFT code, with a search for lower electronic states (92 atoms): 7,694 s on 16 vCPUs (Intel Xeon).", "r²SCAN+rVV10 force constants by finite differences in the DFT code, 10 runs (84 to 92 atoms): 105 to 1,258 s each on 16 vCPUs (AMD EPYC, Intel Xeon).", "r²SCAN+rVV10 force constants by finite differences in the DFT code, 2 runs (5 to 8 atoms): 207 to 278 s each on 8 vCPUs (AMD EPYC, Intel Xeon).", "single points of a molecule or a capped cluster in HSE06-D3(BJ), ωB97M-V, r²SCAN+rVV10, in a triple-zeta basis, in the DFT code, 22 runs (2 to 28 atoms): 4 to 43 s each on 8 vCPUs (AMD EPYC, Intel Xeon).", "CCSD(T) of a molecule or a capped cluster in a triple-zeta basis, with MP2 in a quadruple-zeta one, in the DFT code, 8 runs (2 to 17 atoms): 4 to 204 s each on 8 vCPUs (AMD EPYC, Intel Xeon).", "CCSD(T) of a molecule or a capped cluster in a triple-zeta basis, with MP2 in a quadruple-zeta one, in the DFT code, 14 runs (20 to 28 atoms): 60 to 716 s each on 16 vCPUs (AMD EPYC, Intel Xeon)."]}